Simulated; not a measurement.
{"formula": "Nb2O5", "space_group": "P2_1/m", "property": "refractive index and optical absorption", "method": {"name": "r²SCAN+rVV10 by independent particles, moved to HSE06's gap, without excitons, local fields, phonons or spin–orbit coupling", "program": "dft", "known_error": "In our tests on 54 crystals with direct gaps over 1.2 eV, it missed the refractive index measured below the gap by 3% on average, while Abbe numbers were about a quarter too high, and absorption near the edge was often only half the measured."}, "notes": ["Local fields would lower the index and the absorption most for light polarised perpendicular to its layers. In our tests on four layered semiconductors, that index less the one within the layers was 0.2 to 0.6 too high, so a large birefringence may be half the real one, and a small one many times too small or of the wrong sign.", "The onsets share the error of HSE06's gap. In our tests on 35 oxides of early transition metals to which it gave over 4 eV, HSE06's gap was always wider than the measured one, mostly an edge of absorption, by 1.0 eV on average.", "Coordinates of k are in the reciprocal axes of the conventional cell.", "The remaining notes are on the crystal's structure and ground state.", "In a wide-gap oxide of Ti, V, Nb, Ta, Mo or W, the gap in r²SCAN+rVV10 is typically 0 to 15% below the measured edge of absorption, by our tests."], "caution": "The crystal's structure or ground state is in some doubt; see the notes after the results.", "structure": {"cell": {"a": 6.658, "b": 3.792, "c": 6.843, "beta": 90.36}, "sites": [["Nb", "2e", 0.1984, 0.25, 0.106], ["Nb", "2e", 0.734, 0.25, 0.3088], ["O", "2e", 0.0327, 0.25, 0.3223], ["O", "2e", 0.251, 0.25, 0.7914], ["O", "2e", 0.459, 0.25, 0.1729], ["O", "2e", 0.6712, 0.25, 0.5511], ["O", "2e", 0.8585, 0.25, 0.9682]], "relaxed_in": "r²SCAN+rVV10", "starting_structure": "a calculated one from the Materials Project"}, "values": {"refractive_index_at_long_wavelengths": 2.21, "electronic_permittivity": 4.88, "refractive_index_at_589_nm": 2.27, "refractive_index_at_589_nm_by_polarisation": {"along b": 2.19, "at 33° from c": 2.21, "at 33° from a": 2.4}, "birefringence_at_long_wavelengths": 0.199, "birefringence_at_589_nm": 0.209, "abbe_number": 26, "onset_of_direct_absorption_at_1_per_μm_eV": 4.38, "onset_above_band_gap_eV": 0.29, "onset_of_direct_absorption_at_10_per_μm_eV": 4.87, "direct_absorption_at_589_nm_per_μm": 0, "efficiency_of_an_ideal_solar_cell_0.5_μm_thick_by_direct_absorption_percent": 0.0}, "measured": ["Measured on Nb2O5 (B, C2/c): refractive index 2.64 (at 632.8 nm)."], "ground_state": {"method": "r²SCAN+rVV10", "program": "dft", "energy_above_hull_meV_per_atom": 68, "magnetic_order": "none"}, "notes_on_the_results": {"notes": ["Every transition is moved up by 1.04 eV, which makes the least direct gap 4.32 eV, as in HSE06. The band gap in HSE06 is 4.09 eV, and without phonons nothing is absorbed between the two.", "The transition across r²SCAN+rVV10's least direct gap, at a point near k = (0.12, 0, −0.33), is weak: its Kane energy 2|p|²/m is 0.02 eV, as a mean over polarisations. The first transition at that point whose mean Kane energy is 1 eV or more lies 1.05 eV higher.", "Some polarisation reaches 1 per μm at 4.35 eV, and at 4.45 eV all of them do, a spread of 0.10 eV. The first polarisation lies at 37° from c and the last at 20° from c, 57° apart.", "Up to 11 eV, the mean ε₂, smoothed, has peaks of 7.4 at 7.4 eV and 5.8 at 10.2 eV.", "The remaining notes are on the crystal's structure and ground state.", "The crystal's relaxation moved far from the starting structure.", "The crystal lies 68 meV per atom above another structure of this formula, a measured one (COD 1528678) in space group C2/c."]}, "run_times": {"this_property": ["HSE06 single point with band energies (14 atoms, 45 k-points, bands at 11 k-points): 19 s on 16 vCPUs (AMD EPYC).", "r²SCAN+rVV10 single point with independent-particle optics, 2 runs (14 atoms, 90 k-points): 22 s (1 k-point for the optics, 42 empty bands) and 2.8 min (60 empty bands) on 4 vCPUs (AMD EPYC).", "Together these used 18 vCPU-minutes."]}}